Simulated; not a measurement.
{"formula": "La2Ni3ZnSn4", "space_group": "P-4m2", "property": "optical response and colour of a metal", "method": {"name": "r²SCAN", "program": "dft", "known_error": "In our tests on 21 metals, its reflectance near 633 nm missed the measured one by 4 percentage points in the median, but by 19 to 28 in copper, TiN and AuAl₂, and in an earlier test by 38 in VN."}, "notes": ["The spectrum is that of independent particles, without local fields or spin–orbit coupling. The free electrons' damping isn't calculated, but taken as 0.1 eV. The transitions between bands are smeared by 0.1 eV, and their lifetimes, which would smooth peaks and dips, are left out.", "A reflectance is a flat surface's at normal incidence, and the colour is that of its mirror reflection in daylight. They and ε are means over polarisations. The film is free-standing and has that mean ε, and the sunlight is AM1.5G. The sphere is far smaller than the wavelength, and a value for a range is a mean over photon energy. The dip is the lowest clear local minimum from 390 to 750 nm, and its place is only rough.", "r²SCAN misplaces the f levels of La, so the transitions from or to them are unreliable.", "The lowest plasmon is taken as the first energy at which ε₁ rises through zero with an ε₂ under 2, or under 5 if that zero is sharp. The strongest peak of energy loss can lie far higher. Over 8 eV ε₁ often grazes zero, so the plasmon can be many eV wide, and another zero could have counted. Its energy hasn't been tested against measurement."], "structure": {"cell": {"a": 4.457, "c": 10.495}, "sites": [["La", "2g", 0, 0.5, 0.248], ["Ni", "1a", 0, 0, 0], ["Ni", "2g", 0, 0.5, 0.6226], ["Zn", "1b", 0.5, 0.5, 0], ["Sn", "1c", 0.5, 0.5, 0.5], ["Sn", "1d", 0, 0, 0.5], ["Sn", "2g", 0, 0.5, 0.8635]], "relaxed_in": "r²SCAN", "starting_structure": "a calculated one from the Alexandria database"}, "values": {"unscreened_plasma_energy_of_free_electrons_eV": 4.33, "least_unscreened_plasma_energy_over_polarisations_eV": 3.39, "polarisation_of_plasmon_and_onset": "across c", "lowest_plasmon_eV": 13.73, "interband_onset_eV": null, "reflectance_percent": {"450 nm": 44, "550 nm": 46, "633 nm": 46, "650 nm": 46}, "permittivity_at_633_nm": {"ε1": 2.6, "ε2": 15}, "dip_in_reflectance": {"wavelength_nm": 400, "reflectance_percent": 42}, "interband_ε2": {"0.5 eV": 46, "0.75 eV": 31, "1 eV": 20, "1.25 eV": 16, "1.5 eV": 16, "2 eV": 15, "3 eV": 12, "5 eV": 8.4}, "colour_CIELAB": {"L*": 73, "a*": 0, "b*": 2, "C*": 2}, "sunlight_absorbed_by_an_opaque_piece_percent": 47, "daylight_through_a_10_nm_film_percent": 30, "width_of_hyperbolic_range_eV": 0.0, "absorption_of_a_small_sphere_in_water_um2_per_um3": {"400 to 700 nm": 16, "700 to 1350 nm": 8.0}, "mean_interband_ε2_from_800_to_2500_nm": 24}, "ground_state": {"method": "r²SCAN", "program": "dft", "energy_above_hull_meV_per_atom": 34, "magnetic_order": "none"}, "notes_on_the_results": {"notes": ["The free electrons' plasma energy is 4.33 eV (4.7 across c and 3.4 along c). The plasmon is given for light polarised across c, where the crystal conducts best. That polarisation's ε₁ first rises through zero at 1.40 eV, but with an ε₂ of 18 that is too damped to count as a plasmon. The lowest zero that is sharp, or has little loss, is the plasmon at 13.73 eV.", "For light polarised across c, the ε₂ of the transitions between bands is already over 1 at 0.3 eV, the lowest energy that is looked at, so no onset is given. A clear window, in which it stays under 1 just above the plasmon, is looked for only where the plasmon lies under 5 eV.", "At 633 nm, depending on the polarisation, it reflects 48% across c and 41% along c, a contrast of 7 points.", "The absorption of a small sphere of it in water has no strong, clear peak between 0.5 and 5 eV, but rises to 61 μm² per μm³ by 5 eV. The sphere's plasmon needs ε₁ near −3.5 and a small ε₂.", "From 3.99 eV to 4.42 eV, ε₁ is negative for one polarisation and positive for another, and that is the widest of several such stretches. But to count as hyperbolic it has to be larger in size than ε₂ in both, and no such range is 0.05 eV wide. Within that stretch it comes nearest at 4.20 eV, where ε is −2.3 + 14i across c and 1.6 + 10i along c."]}, "run_times": {"this_property": ["r²SCAN single point with independent-particle optics (10 atoms, 294 k-points, 147-point k-mesh for the optics, 173 bands, k·p interpolation between the k-points): 1.8 min on 4 vCPUs (AMD EPYC)."]}}